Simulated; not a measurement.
{"formula": "KV2O4(SeO3)", "space_group": "Pnma", "property": "Bader charges", "method": {"name": "r²SCAN+U (U = 1 eV on V), with Bader's analysis of the density", "program": "our DFT code", "known_error": "In our tests on over 100 crystals, our DFT code's and VASP's mean charges of an element differed by 0.01 e in the median, and by about 0.3 e at most, in perchlorates, where our DFT code's match a calculation with all the electrons."}, "notes": ["Sites are numbered by element in the order of the structure's list, and are given only where an element's atoms differ by 0.05 e or more.", "A Bader charge is not an oxidation state: in a salt it's usually smaller, and in an alloy it also counts how the atoms share the space.", "Our own script averages the atoms' charges, and gives any maximum of the density on a bond between two like atoms of a non-metal or metalloid to those atoms.", "The remaining notes are on the crystal's structure and ground state.", "r²SCAN+U can choose the wrong magnetic order, or give one to a crystal that really has none.", "A U can give moments to a compound with one d electron that really has none, as it does the metal SrVO₃, and VO₂, whose ions really pair."], "structure": {"cell": {"a": 18.069, "b": 5.431, "c": 6.981}, "sites": [["K", "4c", 0.0327, 0.25, 0.2457], ["V", "4c", 0.1169, 0.25, 0.7322], ["V", "4c", 0.3109, 0.25, 0.9487], ["Se", "4c", 0.351, 0.25, 0.4801], ["O", "4c", 0.0358, 0.25, 0.6353], ["O", "4c", 0.2218, 0.25, 0.8967], ["O", "4c", 0.3658, 0.25, 0.7281], ["O", "8d", 0.0918, 0.5119, 0.931], ["O", "8d", 0.1667, 0.0033, 0.5757]], "relaxed_in": "r²SCAN+U (U = 1 eV on V)", "starting_structure": "a calculated one from the Materials Project"}, "values": {"mean_charges_e": {"K": 0.9, "V": 2.24, "Se": 2.13, "O": -1.07}, "charges_of_unlike_sites_e": {"V1": 2.18, "V2": 2.29, "O1": -0.9, "O2": -1.02, "O3": -1.13, "O4": -1.15, "O5": -1.07}, "mean_basin_volumes_Å3": {"K": 20.7, "V": 7.5, "Se": 15.7, "O": 16.6}}, "ground_state": {"method": "r²SCAN+U", "program": "our DFT code", "energy_above_hull_meV_per_atom": 0, "magnetic_order": "antiferromagnetic"}, "notes_on_the_results": {"notes": ["The basins leave out 2% of the cell, where the density is under 0.001 electrons per bohr³."]}, "run_times": {"this_property": ["Our DFT code, r²SCAN+U single point with Bader charges (88 atoms, 30 k-points, spin-polarised): 3.5 min on 16 vCPUs (AMD EPYC)."]}}